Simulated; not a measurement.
{"formula": "Ba2Cu2US5", "space_group": "C2/m", "property": "Bader charges", "method": {"name": "r²SCAN, with Bader's analysis of the density", "program": "our DFT code", "known_error": "In our tests on over 100 crystals, our DFT code's and VASP's mean charges of an element differed by 0.01 e in the median, and by about 0.3 e at most, in perchlorates, where our DFT code's match a calculation with all the electrons."}, "notes": ["Sites are numbered by element in the order of the structure's list, and are given only where an element's atoms differ by 0.05 e or more.", "A Bader charge is not an oxidation state: in a salt it's usually smaller, and in an alloy it also counts how the atoms share the space.", "Our own script averages the atoms' charges, and gives any maximum of the density on a bond between two like atoms of a non-metal or metalloid to those atoms.", "The values leave out spin–orbit coupling.", "The remaining notes are on the crystal's structure and ground state.", "A partly filled 5f shell has several states in r²SCAN, and a calculation can end in one that is up to 0.1 eV per atom above the lowest, with another gap and another ranking of the magnetic orders.", "The ground state's moments on uranium are the spins alone, without the orbital moments that spin–orbit coupling brings. The real moments on uranium, and their order, may be quite different, or they may vanish.", "r²SCAN puts the filled 5f levels of uranium too high and the empty ones too low, so the real gap may be much wider than r²SCAN's.", "r²SCAN can choose the wrong magnetic order, or give one to a crystal that really has none."], "caution": "The crystal's structure or ground state is in some doubt; see the notes after the results.", "structure": {"cell": {"a": 13.632, "b": 4.087, "c": 9.367, "beta": 115.99}, "sites": [["Ba", "4i", 0.1765, 0, 0.6991], ["Cu", "4i", 0.4474, 0, 0.7022], ["U", "2a", 0, 0, 0], ["S", "2d", 0, 0.5, 0.5], ["S", "4i", 0.1433, 0, 0.3071], ["S", "4i", 0.3888, 0, 0.0653]], "relaxed_in": "r²SCAN", "starting_structure": "a calculated one from the Materials Project"}, "values": {"mean_charges_e": {"Ba": 1.48, "Cu": 0.46, "U": 2.04, "S": -1.19}, "charges_of_unlike_sites_e": {"S1": -1.24, "S2": -1.14, "S3": -1.2}, "mean_basin_volumes_Å3": {"Ba": 26.0, "Cu": 13.5, "U": 19.4, "S": 27.2}}, "ground_state": {"method": "r²SCAN", "program": "our DFT code", "energy_above_hull_meV_per_atom": 0, "magnetic_order": "ferromagnetic", "kind_of_order_is_decided_in_this_method": false}, "notes_on_the_results": {"notes": ["The remaining notes are on the crystal's structure and ground state.", "The magnetic order is undecided, since the lowest states are too close to rank with confidence.", "The magnetic order is in doubt, since the runs that ranked the orders may have filled the orbitals differently."]}, "run_times": {"this_property": ["Our DFT code, r²SCAN single point with Bader charges (10 atoms, 189 k-points, spin-polarised): 69 s on 16 vCPUs (AMD EPYC)."]}}